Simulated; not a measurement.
{"formula": "Zn4P6ON12", "space_group": "I-43m", "property": "point defect", "of": {"defect": "Li on Zn's site"}, "method": {"name": "DD-RSH-CAM supercell at one k-point, with the atoms held where r²SCAN left them after a search in PBEsol, and corrected for its size", "program": "VASP 6.6.1, with our DFT code for the band gap and the permittivities, and pydefect 0.10.1 for the correction", "known_error": "Four deep acceptors' levels were 0.4 to 1.2 eV deeper than measured."}, "notes": ["Charges from +1 to −1 were calculated, in a supercell of 92 atoms whose images lie 11.3 Å apart. There, at one mean-value k-point, away from Γ, VASP relaxed eight defect structures with PBEsol, and then, with r²SCAN, the best at each charge that the defect held. A relaxation stops, often at its first step in the second functional, once it is predicted to gain under 4 meV more in the first or 8 meV in the second, and that gain is counted. One that runs out of steps may have up to 50 meV left. The size correction (after Kumagai and Oba) uses a static permittivity of 8.6.", "VASP then ran DD-RSH-CAM on four of the defect's structures and on the perfect cell, with the atoms held. Those are the states that were stable in r²SCAN or might become so, and the hybrid hasn't tested any other charge. The valence-band top is the perfect cell's highest level, moved by r²SCAN's step from its k-point to the true top, and the gap of 5.7 eV is DD-RSH-CAM's by our DFT code. DD-RSH-CAM's share of exact exchange falls from 100% at short range to 24% at long range, which is the inverse of the crystal's electronic permittivity, and is half way between at 0.3 Å.", "Only the nearest neighbours are listed, so longer bonds may be left out.", "In our tests on nine oxides of Zn, Cd or main-group metals, DD-RSH-CAM's gap was always wider than the measured one, by 0.7 eV on average. So this gap may be too wide, and levels may lie nearer one edge or both than is given.", "The remaining notes are on the crystal's structure and ground state.", "The gap in r²SCAN is typically 20 to 30% too narrow, by our tests."], "caution": "Some of these results are doubtful; see the notes after them.", "structure": {"cell": {"a": 8.023}, "sites": [["Zn", "8c", 0.1483, 0.1483, 0.1483], ["P", "12d", 0.25, 0.5, 0], ["O", "2a", 0, 0, 0], ["N", "24g", 0.1374, 0.1374, 0.4015]], "relaxed_in": "r²SCAN", "starting_structure": "a calculated one from the Materials Project"}, "values": {"host_band_gap_eV": 5.69, "stable_charges": [0, -1], "transition_levels": [{"charges": "0/-1", "above_valence_band_eV": 1.21, "below_conduction_band_eV": 4.48}]}, "ground_state": {"method": "r²SCAN", "program": "our DFT code", "energy_above_hull_meV_per_atom": 0, "magnetic_order": "none"}, "notes_on_the_results": {"notes": ["As the Fermi level rises through the gap, the defect's charge goes from 0 to −1. (0/−1) lies 1.21 eV above the valence-band top and 4.48 eV below the conduction-band bottom. No positive state was found to be stable in the gap (though the crossing (+1/0) lies only 0.31 eV inside the valence band).", "Counting from the valence-band top, the study from r²SCAN's energies, in HSE06's gap of 4.6 eV, has (0/−1) at 0.89 eV. That puts (0/−1) 3.74 eV below HSE06's conduction-band bottom.", "At a charge of −1, it has 3 N at 2.07 Å and 1 O at 2.21 Å, where Zn had 3 N at 2.03 Å and 1 O at 2.06 Å. At a charge of 0, with one unpaired electron and 57% of the atoms' spin on one N, it has 3 N at 2.09 to 2.21 Å and 1 O at 2.10 Å, where Zn had 3 N at 2.03 Å and 1 O at 2.06 Å.", "At a charge of 0, DD-RSH-CAM leaves a force of 1.3 eV/Å, net of any in the perfect cell, on an atom, so that state might gain up to some tenths of an eV by relaxing.", "At a charge of +1 at least one starting structure didn't settle, or rearranged the whole cell, and is left out."]}, "run_times": {"this_property": ["Our DFT code, r²SCAN DFPT permittivity and Born charges with their ground state (23 atoms, 32 k-points, further k-points of its own for the field's response): 14 s on 16 vCPUs (AMD EPYC).", "Our DFT code, RPA@r²SCAN dielectric matrix at one q-point with its ground state (23 atoms, 2 k-points, 1,077 empty bands, 150 eV screening cutoff): 21 s on 16 vCPUs (AMD EPYC).", "Our DFT code, DD-RSH-CAM single point (23 atoms, 3×3×3 k-mesh): 20 s on 16 vCPUs (AMD EPYC).", "Our DFT code, DD-RSH-CAM's screened stand-in single point with band energies (23 atoms, 3×3×3 k-mesh, bands at 4 k-points): 66 s on 16 vCPUs (AMD EPYC).", "Our DFT code, r²SCAN single point (23 atoms, 32 k-points): 6 s on 4 vCPUs (Intel Xeon 6975P-C).", "Our DFT code, HSE06 single point with band energies (23 atoms, 3×3×3 k-mesh, bands at 4 k-points): 37 s on 16 vCPUs (AMD EPYC).", "Our DFT code, r²SCAN single point with band energies (23 atoms, 5×5×5 k-mesh, bands at 4 k-points): 12 s on 4 vCPUs (Intel Xeon 6975P-C).", "Our DFT code, r²SCAN DFPT Γ-point phonons, permittivity and Born charges with their ground state (23 atoms, 32 k-points, further k-points of its own for the field's response): 49 s on 16 vCPUs (AMD EPYC).", "pydefect, finite-size charge corrections, 14 runs: 2 to 4 s each on 4 vCPUs, summing to 31 s.", "Its runs, timed or not, include those on the perfect crystal, and the semilocal search for the defect's structures."]}}